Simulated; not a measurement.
{"fragment": "MoO(CH3)Cl3", "formula": "MoCH3OCl3", "face": "Mo(321)", "about": "Part of a network of reactions for the thermal atomic layer deposition of Mo on itself. The slab was cut from the crystal at rev-vdW-DF2's lattice (a = 3.149 Å), and is 8.2 Å thick, with its lowest 45% of atoms held. It has narrow (110) terraces, between close-packed steps. In rev-vdW-DF2's tests of this slab with Cl, CO and an adatom, a finer k-mesh than the energies' moved an energy of adsorption by up to 0.02 eV (0.9%), a wider cell (where the site was the same) by 0.010 eV (0.5%), and more held layers by 0.007 eV (0.4%), where the percentages are of those energies' mean size.", "method": "Plane-wave PAW DFT. rev-vdW-DF2 made the structures and vibrations, from starts that learned potentials proposed, and r²SCAN+rVV10, optB88-vdW and RPBE are single points on those structures. optB88-vdW is close kin to rev-vdW-DF2, so their agreement shows little, and RPBE has no dispersion, so it binds large fragments too weakly. A star marks what is adsorbed. Each fragment is alone in its cell on a clean face, where a film that grows is crowded and rough. Energies are electronic, with no zero-point energy unless they say so. The slab is Mo66, with its lowest 30 atoms held, in a cell of 1.11 nm² by 25 Å, with a dipole correction. Its k-mesh is 2×2 shifted for structures and 3×3 for energies, which are extrapolated from a Gaussian smearing of 0.2 eV. Each energy had a search for lower electronic states. rev-vdW-DF2's also tested for a magnet, and the other methods have spin only where it found one. Free molecules and solids were relaxed in rev-vdW-DF2 too, in cells and meshes of their own, and each method has one cutoff for them and the slab. Atoms count as bonded within 1.22 times the sum of their covalent radii plus 0.1 Å, and hollows of different stacking aren't told apart. Wavenumbers are with the slab held still, so by the reduced mass the stretch of a bond to one of its atoms is too low, by up to about half where that atom is much the lighter.", "search": "The learned potential PET-MAD relaxed 112 starts, which were made by docking it at random sites. It then tried 96 changes to the lowest. Another learned potential relaxed 144 more starts. DFT relaxed 3 of the proposed structures.", "known_errors": ["Against 9 binding energies of H, O and small molecules on Ru, Rh and Ir, derived from measurements, the mean absolute error was 0.33 eV (29% of the mean size) in rev-vdW-DF2, 0.49 (43%) in r²SCAN+rVV10, 0.33 (29%) in optB88-vdW and 0.29 (25%) in RPBE. In rev-vdW-DF2, all of them were too strong. RPBE's error is mostly that of NH₃ and two alkanes, which it binds too weakly or not at all. In rev-vdW-DF2, 7 differences between them of over 0.2 eV (0.61 on average) were 25% off, and 100% had the right sign. So rev-vdW-DF2 missed our pass mark (0.2 eV and 25%, with differences under 50% off and 85% right in sign). Trends between faces are barely tested. No measured case had a halogen, a precursor or a large ligand, or was on Mo or a compound.", "In all 26 whole reactions that were checked against tabulated enthalpies (of metal halides, carbonyls and RuO₄), all four methods put the way from the gaseous precursor to the film too far uphill, by a mean 1.6 to 1.9 eV a molecule (47% to 57% of the mean size). Their spread doesn't show this error, and how it's shared among the steps is unknown.", "A random 75 early fragments were searched again, about three times as hard and from another seed. In rev-vdW-DF2 that found a state over 0.1 eV lower (3% of a mean formation energy) in 6 of them, by at most 0.8 eV. The larger ones among them had had about 50 to 65 starts on PET-MAD, where later ones have 112."], "first_starts_that_became_something_else_on_PET-MAD": {"MoO(CH3)Cl* + 2 Cl*": 40, "MoO(CH3)Cl2* + Cl*": 32, "MoO(CH3)* + 3 Cl*": 13, "MoOCl2* + CH3* + Cl*": 5, "others": 6}, "formation_energy_eV": {"reaction": "Mo(solid) + CH4(g) + 3 HCl(g) + H2O(g) → MoO(CH3)Cl3* + 3 H2(g)", "rev-vdW-DF2": -6.15, "r²SCAN+rVV10": -6.68, "optB88-vdW": -6.43, "RPBE": -3.85, "range": "2.83 eV, 49% of their mean size (0.53 eV without RPBE)", "signs": "agree"}, "in_rev-vdW-DF2": {"bonded": "Mo to 5 Mo; Cl to 2 Mo (×2); Cl to 1 Mo; O to 3 Mo", "bonds_to_the_slab_Å": {"Mo1–Mo(s)": [2.52, 2.9, 3.07, 3.11, 3.31], "Cl6–Mo(s)": [2.54, 2.63], "Cl7–Mo(s)": [2.47, 2.51], "Cl8–Mo(s)": [2.39], "O9–Mo(s)": [2.01, 2.11, 2.31]}, "own_bonds_Å": {"Mo1–C2": 2.18, "C2–H3": 1.1, "C2–H4": 1.1, "C2–H5": 1.1, "Mo1–Cl6": 2.57, "Mo1–Cl7": 2.75, "Mo1–Cl8": 2.58, "Mo1–O9": 1.96}, "bader_charge_e": -1.99, "bader_charges_e": {"Mo1": 1.17, "C2": -0.32, "H3": 0.01, "H4": -0.0, "H5": 0.0, "Cl6": -0.59, "Cl7": -0.58, "Cl8": -0.55, "O9": -1.13}, "work_function_eV": {"clean": 4.45, "with_it": 4.7}, "d_band_centre_of_the_bonded_atoms_when_clean_eV": -0.19, "largest_move_of_a_slab_atom_Å": 0.18, "wavenumbers_cm-1": "66 77 89 99 119 156 162 173 177 184 204 212 218 263 269 301 395 465 633 653 705 1149 1380 1397 2918 3004 3034", "poses_and_their_eV_above_it_on_the_structures_mesh": [["Mo to 5 Mo; Cl to 2 Mo (×2); Cl to 1 Mo; O to 3 Mo", 0.0], ["Mo to 5 Mo; Cl to 3 Mo; Cl to 1 Mo; Cl to 2 Mo; O to 3 Mo", 0.4]], "structure_Å": "Mo1 0.00 0.00 1.32; C2 0.34 0.14 3.47; H3 -0.50 -0.31 4.02; H4 0.38 1.22 3.69; H5 1.28 -0.33 3.79; Cl6 2.57 -0.08 1.48; Cl7 0.10 -2.63 2.11; Cl8 -2.28 0.82 2.20; O9 -0.07 1.72 0.38; Mo(s) 0.82 -1.09 -1.47; Mo(s) -1.19 0.79 -1.41; Mo(s) 1.74 1.29 -0.61; Mo(s) -1.15 -1.87 0.08; Mo(s) -3.08 -0.02 0.12; Mo(s) 3.80 -0.54 -0.69; Mo(s) 0.85 -3.79 0.06; Mo(s) -0.22 3.41 -0.69"}, "doubts": ["Some of these results are doubtful; see the notes after them."], "notes_on_the_results": {"doubts": ["In DFT 1 of its 3 starts didn't stay whole, and the lowest of those became MoO(CH3)Cl2* + Cl*, so this minimum may be a high and short-lived one, whose energy is no guide to how strongly the face binds it."]}, "run_times": ["a search for a fragment's poses with the learned potential PET-MAD (75 atoms): 900 s on 16 vCPUs (Intel Xeon).", "relaxations with a learned potential, and not DFT (75 atoms): 32 s on one shared H100.", "rev-vdW-DF2 relaxation of a slab, 4 runs (66 to 75 atoms): 29 to 485 s each on 16 vCPUs (AMD EPYC, Intel Xeon).", "rev-vdW-DF2 single point on a slab, with a search for lower electronic states, 3 runs (66 to 75 atoms): 16 to 300 s each on 16 vCPUs (AMD EPYC).", "r²SCAN+rVV10 single point on a slab, with a search for lower electronic states, 2 runs (66 to 75 atoms): 117 to 394 s each on 16 vCPUs (AMD EPYC, Intel Xeon).", "optB88-vdW single point on a slab, with a search for lower electronic states, 2 runs (66 to 75 atoms): 36 to 94 s each on 16 vCPUs (AMD EPYC, Intel Xeon).", "RPBE single point on a slab, with a search for lower electronic states, 2 runs (66 to 75 atoms): 34 to 210 s each on 16 vCPUs (AMD EPYC, Intel Xeon).", "rev-vdW-DF2 force constants of an adsorbate by finite differences in the DFT code, 2 runs (75 atoms): 799 to 954 s each on 16 vCPUs (Intel Xeon)."]}